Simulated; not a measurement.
{"formula": "CaGeSiO5", "space_group": "C2/c", "property": "point defect", "of": {"defect": "La on Ca's site"}, "method": {"name": "HSE06 supercell at one k-point, with the atoms held where r²SCAN left them after a search in PBEsol, and corrected for its size", "program": "VASP 6.6.1, with our DFT code for the band gap and the permittivities, and pydefect 0.10.1 for the correction"}, "notes": ["Charges from +1 to −1 were calculated, in a supercell of 80 atoms whose images lie 9.6 Å apart. There, at one mean-value k-point, away from Γ, VASP relaxed eleven defect structures with PBEsol, and then, with r²SCAN, the best at each charge that the defect held. A relaxation stops, often at its first step in the second functional, once it is predicted to gain under 4 meV more in the first or 8 meV in the second, and that gain is counted. One that runs out of steps may have up to 50 meV left. The size correction (after Kumagai and Oba) uses a static permittivity of 9.5 to 11.9 by axis.", "VASP then ran HSE06 on four of the defect's structures and on the perfect cell, with the atoms held. Those are the states that were stable in r²SCAN or might become so, with any other spin that lay lowest in PBEsol but that neither of the two could hold, and the hybrid hasn't tested any other charge. The valence-band top is the perfect cell's highest level, moved by r²SCAN's step from its k-point to the true top, and the gap of 5.7 eV is HSE06's by our DFT code.", "This La has its usual valence at a charge of +1, so at −1 the last electrons may be trapped on the host's atoms beside it. Only the nearest neighbours are listed, so longer bonds may be left out.", "The remaining notes are on the crystal's structure and ground state.", "The gap in r²SCAN is typically 20 to 30% too narrow, by our tests."], "caution": "Some of these results are doubtful; see the notes after them.", "structure": {"cell": {"a": 6.483, "b": 8.606, "c": 6.767, "beta": 113.52}, "sites": [["Ca", "4e", 0, 0.3326, 0.25], ["Ge", "4a", 0, 0, 0], ["Si", "4e", 0, 0.6843, 0.25], ["O", "4e", 0, 0.0714, 0.25], ["O", "8f", 0.1014, 0.2063, 0.6121], ["O", "8f", 0.1887, 0.433, 0.9148]], "relaxed_in": "r²SCAN", "starting_structure": "a calculated one from the Open Quantum Materials Database"}, "values": {"host_band_gap_eV": 5.72, "stable_charges": null, "transition_levels": [{"charges": "+1/-1", "above_valence_band_eV": null, "below_conduction_band_eV": null}]}, "ground_state": {"method": "r²SCAN", "program": "our DFT code", "energy_above_hull_meV_per_atom": 0, "magnetic_order": "none"}, "notes_on_the_results": {"notes": ["As the Fermi level rises through the gap, the defect's charge seems to go from +1 to −1. (+1/−1) isn't settled: at a charge of 0, the study in r²SCAN, with self-interaction taken out, traps its electron, and the hybrid binds it less than that study does, and by under 0.6 eV if at all, on a structure from that study. Whatever that state's energy, the charges +1 and −1 cross 5.21 eV above the valence-band top and 0.51 eV below the conduction-band bottom, so the donor level is at least that deep. The charge of −1 may not be stable at all, since the state at a charge of 0 may lie lower.", "Counting from the valence-band top, the study from r²SCAN's energies, in the same gap, has (+1/0) at 5.05 eV; (0/−1) unsettled at 5.37 eV. That study's energy at a charge of 0 isn't plain r²SCAN's, whose self-interaction tends to spread a carrier. The trapped electron's energy is taken from its orbital, as calculated in the same structure without that carrier. Not all of that study's levels are settled.", "At a charge of +1, it has 7 O at 2.32 to 2.55 Å, where Ca had 7 O at 2.25 to 2.52 Å. At a charge of −1, it has 7 O at 2.37 to 2.67 Å, where Ca had 7 O at 2.25 to 2.52 Å.", "With self-interaction taken out, the study in r²SCAN traps an electron 0.67 eV from the conduction-band bottom, at a charge of 0. Methods can differ by half an eV or more on such a carrier, even on one structure.", "Where La has a partly filled d or f shell, its levels are less sure, since its structures and spins come from semilocal functionals, and a hybrid too can misplace such a shell. At a charge of −1 the extra electrons spread widely from each of the search's usual starting structures that settled in PBEsol, whose conduction band lies too low. So four distorted starting structures were relaxed again at a k-point where that band lies 0.60 eV higher. The lowest structure that kept those electrons localised was relaxed in r²SCAN at the usual k-point, and kept them there too.", "These further numbers aren't settled. A state at a charge of 0 isn't counted, since a carrier is bound less than in r²SCAN with its self-interaction taken out. If it is counted, then by HSE06's own states, at +1, 0 and −1, the metastable (+1/0) lies 0.21 eV below the conduction-band bottom.", "HSE06 often makes so wide a gap too narrow, by a few tenths of an eV or, in the widest, by over 2 eV, so levels may lie further from one edge or both than is given, and one just inside the true gap may be missed."], "on_the_method": {"known_error": "Twenty donors' levels were 0.13 eV from measured ones on average, but the eight deeper than 0.1 eV were 0.3 off and the worst 1.2."}}, "run_times": {"this_property": ["Our DFT code, r²SCAN single point (16 atoms, 63 k-points): 8 s on 4 vCPUs (AMD EPYC).", "Our DFT code, HSE06 single point with band energies (16 atoms, 30 k-points, bands at 1 k-point): 46 s on 16 vCPUs (AMD EPYC).", "Our DFT code, r²SCAN single point with band energies (16 atoms, 135 k-points, bands at 4 k-points): 15 s on 4 vCPUs (AMD EPYC).", "Our DFT code, r²SCAN DFPT Γ-point phonons, permittivity and Born charges with their ground state (16 atoms, 63 k-points, further k-points of its own for the field's response): 18 s on 16 vCPUs (AMD EPYC).", "pydefect, finite-size charge corrections, 17 runs: 2 to 3 s each on 4 vCPUs (AMD EPYC), summing to 43 s.", "Its runs, timed or not, include those on the perfect crystal, and the semilocal search for the defect's structures."]}}